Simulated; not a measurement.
{"formula": "Zr3SnO8", "space_group": "P-43m", "property": "Seebeck coefficient against doping and temperature", "of": {"carriers": "electrons"}, "method": {"name": "Boltzmann equation at a constant relaxation time, on r²SCAN's bands with spin–orbit coupling", "program": "The DFT code and BoltzTraP2 26.3.1", "known_error": "In our only tests with gaps over 1 eV in r²SCAN, on three oxides and TiCoSb, whose gaps reach 2.2 eV, it fell short of all 14 measured coefficients, typically by a third."}, "notes": ["BoltzTraP2 interpolated the bands from 90 k-points that symmetry leaves distinct, and misses further points near the edges by about 2 meV.", "Each mass is that of one parabolic band with as many electrons and the same conductivity or Seebeck coefficient.", "While one sign of carrier conducts, the coefficient depends on how the relaxation time changes with energy, and not on its length. The second set of values has scattering in proportion to the density of states, which in doped crystals missed measurements by more, nearly always falling short, and sometimes had the wrong sign.", "Doping only moves the Fermi level in the static crystal's bands, which is crude at 10²¹ per cm³. Phonon drag and polarons are left out, and whether the crystal can be so doped or so heated isn't calculated.", "The remaining notes are on the crystal's structure and ground state.", "The gap in r²SCAN is typically 20 to 30% too narrow, by our tests."], "caution": "Some of these results are doubtful; see the notes after them.", "structure": {"cell": {"a": 5.128}, "sites": [["Zr", "3c", 0, 0.5, 0.5], ["Sn", "1a", 0, 0, 0], ["O", "4e", 0.2219, 0.2219, 0.2219], ["O", "4e", 0.711, 0.711, 0.711]], "relaxed_in": "r²SCAN", "starting_structure": "a calculated one from the Alexandria database"}, "values": {"net_doping_per_cm3": [1e+18, 1e+19, 1e+20, 1e+21], "seebeck_coefficient_microvolt_per_K": {"300 K": [-637, -439, -250, -122], "600 K": [-781, -583, -388, -212], "900 K": [-845, -647, -449, -257]}, "seebeck_coefficient_with_scattering_by_density_of_states_microvolt_per_K": {"300 K": [-562, -365, -176, -25], "600 K": [-673, -475, -279, -99], "900 K": [-749, -550, -353, -164]}, "conductivity_over_relaxation_time_1e18_per_ohm_m_s": {"300 K": [0.014, 0.14, 1.4, 11], "600 K": [0.0096, 0.096, 0.94, 8.4], "900 K": [0.0066, 0.066, 0.65, 6.1]}, "fermi_level_above_the_conduction_band_bottom_eV": {"300 K": [-0.12, -0.06, 0.0, 0.1], "600 K": [-0.33, -0.21, -0.09, 0.04], "900 K": [-0.57, -0.39, -0.21, -0.03]}, "conductivity_mass_in_electron_masses": {"300 K": [2.0, 2.0, 2.1, 2.5], "600 K": [2.9, 2.9, 3.0, 3.4], "900 K": [4.3, 4.3, 4.3, 4.6]}, "seebeck_mass_in_electron_masses": {"300 K": [3.0, 3.0, 3.2, 4.6], "600 K": [4.6, 4.6, 4.7, 5.3], "900 K": [5.1, 5.1, 5.1, 5.2]}, "highest_power_factor_over_relaxation_time_1e10_W_per_m_K2_s": {"300 K": 17, "600 K": 38, "900 K": 40}, "doping_at_that_power_factor_per_cm3": {"300 K": 1e+21, "600 K": 1e+21, "900 K": 1e+21}, "seebeck_coefficient_at_that_power_factor_microvolt_per_K": {"300 K": -122, "600 K": -212, "900 K": -257}, "gap_of_these_bands_eV": 4.63}, "ground_state": {"method": "r²SCAN", "program": "dft", "energy_above_hull_meV_per_atom": 48, "magnetic_order": "none"}, "notes_on_the_results": {"notes": ["The bands have a gap of 4.63 eV, against a gap of 4.63 eV without spin–orbit coupling.", "Within 0.3 eV of their bottom, the conduction bands have minima at Γ (one valley, shared by 2 bands), at M (3 valleys, 0.14 eV higher), at Γ (one valley, 0.14 eV higher) and at M (3 valleys, 0.15 eV higher). Valleys with a barrier of under 15 meV between them count as one.", "The highest power factor is sought among the dopings of 10¹⁷ to 10²¹ per cm³ that give the coefficient the carriers' own sign, and leave the Fermi level within 0.5 eV of the gap. At 300, 600 and 900 K it is still rising at one of those limits."]}, "run_times": {"this_property": ["r²SCAN+SOC single point with band energies, 3 runs (12 atoms, 5×5×5 k-mesh): from 9 s (bands at 20 k-points) to 17 s (bands at 83 k-points) on 16 vCPUs (AMD EPYC), summing to 35 s.", "BoltzTraP2, band interpolation and Boltzmann transport (12 atoms, 34 bands, 90 irreducible k-points): 11 s on 4 vCPUs (AMD EPYC).", "BoltzTraP2, band interpolation and search for valleys (12 atoms, 34 bands, 90 irreducible k-points): 4 s on 4 vCPUs (AMD EPYC).", "Together these used 10 vCPU-minutes."]}}